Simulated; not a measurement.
{"formula": "Sc4Zn2GaAl", "space_group": "R-3m", "property": "Bader charges", "method": {"name": "r²SCAN, with Bader's analysis of the density", "program": "our DFT code", "known_error": "In our tests on over 100 crystals, our DFT code's and VASP's mean charges of an element differed by 0.01 e in the median, and by about 0.3 e at most, in perchlorates, where our DFT code's match a calculation with all the electrons."}, "notes": ["A Bader charge is not an oxidation state: in a salt it's usually smaller, and in an alloy it also counts how the atoms share the space.", "Our own script averages the atoms' charges, and gives any maximum of the density on a bond between two like atoms of a non-metal or metalloid to those atoms.", "Electrons between the atoms, as in an electride, count as an atom's unless the density has a maximum there."], "structure": {"cell": {"a": 4.725, "c": 23.191}, "sites": [["Sc", "6c", 0, 0, 0.123], ["Sc", "6c", 0, 0, 0.3734], ["Zn", "6c", 0, 0, 0.2457], ["Ga", "3a", 0, 0, 0], ["Al", "3b", 0, 0, 0.5]], "relaxed_in": "r²SCAN", "starting_structure": "a calculated one from the Alexandria database"}, "values": {"mean_charges_e": {"Sc": 1.39, "Zn": -1.22, "Ga": -1.77, "Al": -1.34}, "mean_basin_volumes_Å3": {"Sc": 12.4, "Zn": 23.2, "Ga": 27.6, "Al": 26.1}}, "ground_state": {"method": "r²SCAN", "program": "our DFT code", "energy_above_hull_meV_per_atom": 0, "magnetic_order": "none"}, "run_times": {"this_property": ["Our DFT code, r²SCAN single point with Bader charges (8 atoms, 784 k-points): 19 s on 4 vCPUs (AMD EPYC)."]}}